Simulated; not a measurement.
{"formula": "CeCdBr6", "space_group": "C2/m", "property": "effective masses", "method": {"name": "r²SCAN+rVV10 without spin–orbit coupling or phonons, as the bare bands' conductivity masses, averaged over each edge's carriers at 300 K", "program": "The DFT code and BoltzTraP2 26.3.1"}, "notes": ["A carrier's mass is the harmonic mean over directions.", "The distance to the next band is the least at one k-point, among the states within 0.1 eV of the edge.", "A density-of-states mass gives the effective density of states at 300 K, and can lie under the conductivity mass where a band isn't parabolic.", "Values are capped at 50 mₑ. A heavier mass is only rough, and the interpolation's noise can make it far too light.", "Coordinates of k are in the reciprocal axes of the conventional cell.", "The remaining notes are on the crystal's structure and ground state.", "r²SCAN leaves the 4f electron of trivalent Ce at the Fermi level, which can make an insulator a metal. A partly filled 4f shell has several states in r²SCAN, and a calculation can end in one that is up to 0.1 eV per atom above the lowest.", "The gap of a halide in r²SCAN+rVV10 is typically 25 to 35% too narrow, by our tests."], "caution": "Some of these results are doubtful; see the notes after them.", "structure": {"cell": {"a": 6.841, "b": 11.695, "c": 6.841, "beta": 109.22}, "sites": [["Ce", "2a", 0, 0, 0], ["Cd", "2d", 0, 0.5, 0.5], ["Br", "4i", 0.2467, 0, 0.7537], ["Br", "8j", 0.245, 0.3335, 0.7449]], "relaxed_in": "r²SCAN+rVV10", "starting_structure": "a calculated one from the Alexandria database"}, "values": {"electron_mass_mₑ": "over 50", "electron_masses_by_direction_mₑ": {"at 15° from the normal to the bc plane": "over 50", "along b": "over 50", "at 15° from c": "over 50"}, "electron_mass_within_layers_mₑ": "over 50", "electron_density_of_states_mass_mₑ": 43, "effective_density_of_conduction_states_at_300_K_per_cm3": 7e+21, "conduction_bottom_at": "zone-boundary point k = (0.5, 0.5, −0.5)", "distance_to_the_next_conduction_band_eV": 0.09, "hole_mass_mₑ": 2.5, "hole_masses_by_direction_mₑ": {"at 7° from [10−1]": 1.8, "at 7° from [101]": 3.0, "along b": 3.2}, "hole_mass_within_layers_mₑ": 2.3, "hole_density_of_states_mass_mₑ": 4.1, "effective_density_of_valence_states_at_300_K_per_cm3": 2.1e+20, "valence_top_at": "near k = (0.37, 1, −0.39)", "distance_to_the_next_valence_band_eV": 0.04}, "ground_state": {"method": "r²SCAN+rVV10", "program": "dft", "energy_above_hull_meV_per_atom": 49, "magnetic_order": "none"}, "notes_on_the_results": {"notes": ["The conduction band comes within 0.02 eV of its bottom at a point near k = (0.37, 1, −0.39) too.", "Electrons, whose edge lies at the zone-boundary point k = (0.5, 0.5, −0.5): 2100 mₑ at 15° from the normal to the bc plane, 3600 along b and 3900 at 15° from c, with a harmonic mean of 3000. Within the layers the mass runs from 2100 mₑ at 14° from the normal to the bc plane to 3900 at 14° from c, with a harmonic mean of 2700. Their band comes within 0.02 eV of that edge at a point near k = (0.37, 1, −0.39), where the gap counts as direct. Their density-of-states mass, with all bands and valleys, is 42.6 mₑ. At the edge's own wavevector, the next band lies 0.15 eV higher. Among the states within 0.1 eV of the edge, that vertical distance falls to about 0.09 eV.", "HSE06 puts the conduction bottom at zone-boundary point k = (0, 1, 0), so the electrons' masses may differ from these.", "With spin–orbit coupling the conduction bottom is at Γ, so the electrons' masses may differ from these.", "The gap of these bands, 1.21 eV, is well under HSE06's with spin–orbit coupling, 2.10, so their edges may be other states than the real ones, or have other shapes.", "The conduction band may be cerium's 4f, which r²SCAN misplaces.", "The remaining notes are on the crystal's structure and ground state.", "Its Ce comes out tetravalent, with no moment, which is doubtful in a compound without N, O, F or Cl: in our tests Ce was trivalent in all 30 such compounds that had a gap and a measured structure, though most of their formulas ask for that. So the real crystal, if it exists, may have moments on Ce, and then a narrower gap or none, whatever the method's usual error."], "on_the_method": {"known_error": "We have no test on bands as narrow as its electrons', whose masses depend strongly on the functional, and whose real carriers often hop as small polarons."}}, "run_times": {"this_property": ["r²SCAN+rVV10 single point with band energies, 5 runs (8 atoms, 32 k-points): from 5 s (bands at 265 k-points) to 15 s (bands at 320 k-points) on 16 vCPUs, summing to 47 s.", "r²SCAN+rVV10 single point with band energies (8 atoms, 32 k-points, bands at 2 k-points): 11 s on 4 vCPUs (Intel Xeon).", "BoltzTraP2, band interpolation and Boltzmann transport (8 atoms, 12 bands, 584 irreducible k-points): 9 s on 4 vCPUs (Intel Xeon).", "Together these used 14 vCPU-minutes."]}}